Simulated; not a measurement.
{"formula": "W3Se2S4", "space_group": "P3m1", "property": "Bader charges", "method": {"name": "r²SCAN+rVV10, with Bader's analysis of the density", "program": "our DFT code", "known_error": "In our tests on over 100 crystals, our DFT code's and VASP's mean charges of an element differed by 0.01 e in the median, and by about 0.3 e at most, in perchlorates, where our DFT code's match a calculation with all the electrons."}, "notes": ["Sites are numbered by element in the order of the structure's list, and are given only where an element's atoms differ by 0.05 e or more.", "A Bader charge is not an oxidation state: in a salt it's usually smaller, and in an alloy it also counts how the atoms share the space.", "Our own script averages the atoms' charges, and gives any maximum of the density on a bond between two like atoms of a non-metal or metalloid to those atoms.", "The values leave out spin–orbit coupling.", "The remaining notes are on the crystal's structure and ground state.", "With spin–orbit coupling a gap in r²SCAN+rVV10 is usually too narrow, so it needn't be nearer the real one than the gap without."], "caution": "The crystal's structure or ground state is in some doubt; see the notes after the results.", "values": {"mean_charges_e": {"W": 1.36, "Se": -0.56, "S": -0.74}, "charges_of_unlike_sites_e": {"W1": 1.14, "W2": 1.47, "W3": 1.47}, "mean_basin_volumes_Å3": {"W": 13.2, "Se": 24.2, "S": 21.9}}, "structure": {"cell": {"a": 3.21, "c": 19.662}, "sites": [["W", "1a", 0, 0, 0], ["W", "1a", 0, 0, 0.3569], ["W", "1b", "1/3", "2/3", 0.6729], ["Se", "1b", "1/3", "2/3", 0.0864], ["Se", "1b", "1/3", "2/3", 0.9136], ["S", "1a", 0, 0, 0.5941], ["S", "1a", 0, 0, 0.7517], ["S", "1b", "1/3", "2/3", 0.2781], ["S", "1b", "1/3", "2/3", 0.4357]], "relaxed_in": "r²SCAN+rVV10", "starting_structure": "a calculated one from the Alexandria database"}, "ground_state": {"method": "r²SCAN+rVV10", "program": "our DFT code", "energy_above_hull_meV_per_atom": 20, "magnetic_order": "none"}, "notes_on_the_results": {"notes": ["The remaining notes are on the crystal's structure and ground state.", "At its size, the gap in r²SCAN+rVV10 is typically 20 to 40% too narrow, by our tests, and can be under half the real one."]}, "run_times": {"this_property": ["Our DFT code, r²SCAN+rVV10 single point with Bader charges (9 atoms, 288 k-points): 35 s on 4 vCPUs (AMD EPYC)."]}}